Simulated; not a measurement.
{"formula": "C12H16Cl3N8Ru", "space_group": "C2/c", "property": "magnetic ground state among collinear orders", "method": {"name": "r²SCAN+rVV10", "program": "dft", "known_error": "On insulators without a U in our tests, it told rightly whether a magnet has a net moment or is an antiferromagnet in 124 of 135, missed measured ordered moments by 0.4 μB on average, and gave an order to 9 of 22 that really have none. Its competing phases and elements may have used any of our builds. Put on one zero, their energies agreed within 0.13 meV per atom in nine of ten, but about one magnetic run in fifty ended in another state."}, "notes": ["The moments are spins alone, and a site's is that within a sphere whose radius is about 0.4 of its atom's shortest bond.", "A label such as Cl1 counts that element's sites, in the structure's order.", "Without a U, the gap in r²SCAN+rVV10 of a compound with moments on an open d shell can be several times too narrow."], "caution": "Some of these results are doubtful; see the notes after them.", "structure": {"cell": {"a": 9.544, "b": 18.481, "c": 9.643, "beta": 89.65}, "sites": [["Ru", "4e", 0, 0.1339, 0.25], ["C", "8f", 0.0846, 0.1705, 0.5517], ["C", "8f", 0.0959, 0.3472, 0.931], ["C", "8f", 0.1792, 0.1509, 0.6505], ["C", "8f", 0.1953, 0.3289, 0.8352], ["C", "8f", 0.2102, 0.0925, 0.0257], ["C", "8f", 0.224, 0.0914, 0.4578], ["N", "8f", 0.1136, 0.1327, 0.4317], ["N", "8f", 0.1576, 0.3964, 0.0174], ["N", "8f", 0.184, 0.1331, 0.1365], ["N", "8f", 0.2336, 0.3984, 0.411], ["H", "8f", -0.011, 0.3304, 0.9461], ["H", "8f", -0.0019, 0.2078, 0.5565], ["H", "8f", 0.1088, 0.4232, 0.0975], ["H", "8f", 0.1371, 0.0562, 0.9766], ["H", "8f", 0.1551, 0.4264, 0.3627], ["H", "8f", 0.1922, 0.167, 0.7569], ["H", "8f", 0.1911, 0.292, 0.7489], ["H", "8f", 0.2248, 0.4441, 0.6155], ["Cl", "4e", 0, 0.0071, 0.25], ["Cl", "4e", 0, 0.2605, 0.25], ["Cl", "4e", 0, 0.4881, 0.25]], "relaxed_in": "r²SCAN+rVV10", "starting_structure": "a measured one from the Crystallography Open Database"}, "values": {"magnetic_order": "antiferromagnetic", "kind_of_order_is_decided_in_this_method": false, "net_moment_μB_per_formula_unit": 0.0, "site_moments_μB": {"Ru": [0.61, -0.61], "Cl1": [0.04, -0.04], "Cl2": [0.05, -0.05]}, "list_of_orders": [{"order": "spins opposed in half of the Ru–Ru pairs at 6.91 Å and all at 8.01 Å", "energy_meV_per_magnetic_atom": -0.4}, {"order": "spins opposed in none of the Ru–Ru pairs at 6.91 Å and all at 8.01 Å", "energy_meV_per_magnetic_atom": -0.4}, {"order": "the ground state's order (spins opposed in all of the Ru–Ru pairs at 6.91 Å and all at 8.01 Å)", "energy_meV_per_magnetic_atom": -0.4}, {"order": "spins opposed in none of the Ru–Ru pairs at 6.91 Å and half at 8.01 Å", "energy_meV_per_magnetic_atom": -0.2}, {"order": "parallel spins", "energy_meV_per_magnetic_atom": 0}]}, "ground_state": {"method": "r²SCAN+rVV10", "program": "dft", "energy_above_hull_meV_per_atom": 185}, "notes_on_the_results": {"notes": ["By their coarse meshes of k-points, the list's energies can be several meV off.", "The lowest orders that were compared lie within 1 meV per magnetic atom of each other, so in this method the crystal would order only below about 10 K, if at all, unless other pairs of spins couple more strongly.", "The magnetic order is undecided, since the lowest states are too close to rank with confidence. One of them has a net moment of 1.0 μB per formula unit, and the values are for another. Spins are opposed in all of the Ru–Ru pairs at 6.91 Å and in all at 8.01 Å. The spins form alternating (001) layers, 4.8 Å apart. With its spins parallel, the net moment is 1.00 μB per formula unit, which counts the spin outside the spheres too.", "This is the lowest state found from ten collinear starts. The list's distances and energies, per Ru, are from rougher runs with fewer k-points, on the structure relaxed from parallel spins. With the full k-points, and relaxed only where that promised a gain, this state lies 0.4 meV per Ru below parallel spins. Relaxing this order promised next to no gain, so its structure is the one to which the parallel start relaxed. The gap depends on the order: in r²SCAN+rVV10 and on the same k-points, another state, with a net moment of 1.0 μB per formula unit, has a gap that is 0.11 eV narrower. The list leaves out further states, from −0.2 up.", "The ground state leaves out spin–orbit coupling, which is strong on Ru, and can change or remove the moments, and with them the order and any gap."]}}